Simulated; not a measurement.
{"formula": "Zr3Cu4Si4", "space_group": "Immm", "property": "vacancy", "of": {"defect": "Zr vacancy", "site": ["Zr", "4j", 0.5, 0, 0.3747], "charge": 0}, "method": {"name": "r²SCAN supercell, relaxed in a fixed cell", "program": "dft", "known_error": "In 25 pure metals the vacancy's energy was 0.3 eV from the measured one on average and up to 1.1 eV off; no alloy or metallic compound was checked, and of magnetic compounds only two oxides, whose O vacancies were 0.3 and 0.9 eV too high."}, "notes": ["It is in a supercell of 55 atoms that repeats every 9.4 Å.", "In the compound the chemical potential of Zr is at most its element's, and wherever it is lower, the vacancy costs less by as much.", "An element's sites are numbered in the order in which the structure lists them."], "values": {"formation_energy_with_its_atom_put_in_its_element_eV": 2.75, "the_same_with_no_atom_moved_eV": 2.91, "element_as": "ω-Zr (space group P6/mmm, lower in r²SCAN than its usual form)", "change_of_net_moment_muB": 0.0}, "structure": {"cell": {"a": 3.929, "b": 6.366, "c": 13.064}, "sites": [["Zr", "2a", 0, 0, 0], ["Zr", "4j", 0.5, 0, 0.3747], ["Cu", "8l", 0, 0.3082, 0.3305], ["Si", "4h", 0, 0.1907, 0.5], ["Si", "4i", 0, 0, 0.2155]], "relaxed_in": "r²SCAN", "starting_structure": "a calculated one from the Materials Project"}, "ground_state": {"method": "r²SCAN", "program": "dft", "energy_above_hull_meV_per_atom": 0, "magnetic_order": "none"}, "notes_on_the_results": {"notes": ["Of the sites that DFT relaxed, the cheapest is Zr2. The energy with no atom moved is rough, since it adds the gain by relaxing as found on the relaxation's coarser k-points.", "Relaxing moves the nearest atoms: 8 Si by between 0.06 Å inwards and 0.05 Å outwards; 6 Cu by 0.05 Å inwards on average; 1 Zr by 0.04 Å inwards.", "The final run's finer k-points raised the vacancy's energy by 0.11 eV, which is included. A learned potential (PET-OMat) gave DFT its first guesses, and found no other low minimum by pushing the atoms around this vacancy. Also relaxed: Zr1, 0.45 eV higher (its largest move is Si's 0.08 Å). That comparison is only on the relaxation's coarser k-points."]}, "run_times": {"this_property": ["The learned potential PET-OMat, relaxations of a supercell with a vacancy (54 atoms, 2 defect positions): 37 s on 16 vCPUs (AMD EPYC).", "r²SCAN relaxation in a fixed cell, 3 runs (18 k-points): from 27 s (54 atoms, 5 steps) to 38 s (55 atoms, 4 steps) on 16 vCPUs (AMD EPYC), summing to 93 s.", "r²SCAN single point, 8 runs: from 14 s (54 atoms, 18 k-points) to 2.1 min (54 atoms, 180 k-points) on 16 vCPUs (AMD EPYC), summing to 6.2 min.", "r²SCAN single point (11 atoms, 90 k-points): 12 s on 4 vCPUs (AMD EPYC).", "Together these used 2.2 vCPU-hours.", "Its runs, timed or not, include those on the perfect crystal, but not any shared ones behind its element's energy."]}}